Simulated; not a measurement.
{"series": "Loss of OiPr from Si(OiPr)3Z as a radical, in the gas", "what_changes": "the ligand Z, which stays", "about": "These values are gathered from the members' own records, and the series may have further members that aren't given here. A pair of members is compared in the methods that have both. The methods disagree on it if two put it in opposite orders, each by more than any stated margin, and it's otherwise too close to tell if one is within that margin. Signs are counted likewise. A percentage is null where the mean size is within the margin. Agreement between methods doesn't show that they're right.", "quantities": [{"quantity": "the reaction's enthalpy at 298 K, in kJ/mol", "methods_and_checks": ["Single points, in Gaussian bases, on PBE0-D3(BJ) structures, with shared vibrational and spin–orbit terms. CCSD(T) is in a triple-zeta basis, with MP2's correction to quadruple zeta. A member may never have been made. The check that follows covers only the members that are marked as within it. On 36 measured main-group bond enthalpies (nearly all to H, halogens or alkyls, and none of them to Ga or In), ωB97M-V is off by a mean of 10 kJ/mol (3.1%), and passes the marks that were set beforehand."], "members": [{"member": "SiCl(OiPr)3 (Z = Cl)", "ωB97M-V": 525.4, "PBE0-D3(BJ)": 491.6, "r²SCAN-D4": 485.8, "ωB97M(2)": 525.2, "CCSD(T)": 529.1}, {"member": "Si(NMe2)(OiPr)3 (Z = NMe2, dimethylamido)", "ωB97M-V": 528.7, "PBE0-D3(BJ)": 492.8, "r²SCAN-D4": 485.3, "ωB97M(2)": 525.5, "CCSD(T)": 529.3}, {"member": "Si(OiPr)4 (Z = OiPr, isopropoxo)", "ωB97M-V": 537.7, "PBE0-D3(BJ)": 502.9, "r²SCAN-D4": 496.7, "ωB97M(2)": 535.4, "CCSD(T)": 540.3}], "agreement": {"margin": 4.0, "all methods": {"on_each_member's_sign": {"agree": 3, "disagree": 0}, "on_each_pair's_order": {"agree": 2, "disagree": 0, "too_close_to_tell": 1}}, "PBE0-D3(BJ) against ωB97M-V": {"on_each_member's_sign": {"agree": 3, "disagree": 0}, "on_each_pair's_order": {"agree": 2, "disagree": 0, "too_close_to_tell": 1}, "mean_difference": -34.8, "mean_absolute_difference_as_percent_of_the_mean_size": 6.6, "mean_absolute_difference_in_changes_between_members_as_percent_of_their_mean_size": 17.1}, "r²SCAN-D4 against ωB97M-V": {"on_each_member's_sign": {"agree": 3, "disagree": 0}, "on_each_pair's_order": {"agree": 2, "disagree": 0, "too_close_to_tell": 1}, "mean_difference": -41.3, "mean_absolute_difference_as_percent_of_the_mean_size": 7.8, "mean_absolute_difference_in_changes_between_members_as_percent_of_their_mean_size": 30.9}, "ωB97M(2) against ωB97M-V": {"on_each_member's_sign": {"agree": 3, "disagree": 0}, "on_each_pair's_order": {"agree": 2, "disagree": 0, "too_close_to_tell": 1}, "mean_difference": -1.9, "mean_absolute_difference_as_percent_of_the_mean_size": 0.4, "mean_absolute_difference_in_changes_between_members_as_percent_of_their_mean_size": 24.4}, "CCSD(T) against ωB97M-V": {"on_each_member's_sign": {"agree": 3, "disagree": 0}, "on_each_pair's_order": {"agree": 2, "disagree": 0, "too_close_to_tell": 1}, "mean_difference": 2.3, "mean_absolute_difference_as_percent_of_the_mean_size": 0.4, "mean_absolute_difference_in_changes_between_members_as_percent_of_their_mean_size": 25.2}}}, {"quantity": "the length of the bond that breaks, in Å", "methods_and_checks": ["Relaxed in PBE0-D3(BJ), in the DFT code. On 33 measured gas-phase bond lengths, PBE0-D3(BJ) is off by a mean of 0.009 Å (0.5%), and passes the marks that were set beforehand."], "members": [{"member": "SiCl(OiPr)3 (Z = Cl)", "PBE0-D3(BJ)": 1.613}, {"member": "Si(NMe2)(OiPr)3 (Z = NMe2, dimethylamido)", "PBE0-D3(BJ)": 1.635}, {"member": "Si(OiPr)4 (Z = OiPr, isopropoxo)", "PBE0-D3(BJ)": 1.626}]}]}